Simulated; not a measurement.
{"property": "hyperfine couplings of a paramagnetic defect, as ESR and ENDOR would see them", "host": "rutile SnO₂", "formula": "SnO2", "defect": "Al on a site of Sn next to Al on a site of Sn", "symbol": "Al_Sn–Al_Sn", "charge": 0, "spin_S": "1", "method": "Every coupling is calculated by DFT, and not measured, in the plane-wave PAW program VASP 6.6.1 (a patched build), with the tensors as in Szász, Hornos, Marsman and Gali (Phys. Rev. B 88, 075202). Each is under its method's name: the screened hybrid HSE06; DD-PBE0, an unscreened hybrid with a share of 1/ε∞ = 0.243 of exact exchange (with ε∞ from r²SCAN in our DFT code); the meta-GGA r²SCAN; or the GGA PBEsol. With less exact exchange a trapped carrier tends to spread further. The cell has 120 sites, on r²SCAN's lattice from our DFT code, with the Γ point alone, a cutoff of 400 eV and the PAW files Al_GW, O and Sn_d_GW. The starting structure and the spin came from an earlier search over sites, shapes and spins, in r²SCAN and HSE06 in our DFT code. HSE06 relaxed it at that spin, aiming at forces under 0.05 eV/Å. Each method was then made self-consistent at that one structure and spin, from HSE06's orbitals. The contact term includes VASP's perturbative term for the core's polarisation at O, which VASP finds with a GGA's potential in every method. It leaves out the frozen core's polarisation at Al and Sn. No zero-field splitting is given, since this method can't give one for spins on heavier atoms or on separate anions. The calculation is scalar-relativistic, with no spin–orbit coupling, and so has no g shift and no orbital term. It has no vibrations either. Nuclear spins, moments and abundances are from EasySpin's table, after Stone (IAEA INDC(NDS)-0658 and 0650).", "lab_check": "For nuclei other than transition-metal guests' own, the method passed its check against 73 measured couplings of 45 centres: HSE06's median error in a coupling's size was 7%, with 65 within 30%. DD-PBE0's was 7%, r²SCAN's 10% and PBEsol's 19%. HSE06's median error in 16 measured quadrupole couplings' sizes was 8%, and 58 of 71 centres had the point group of their source's model. Signs weren't checked, and many of the measured values were read from abstracts or from others' tables. Another 8 measured centres have no finished calculation.", "known_error": "In tests in HSE06 on a few centres, the largest coupling of the atom with the most spin changed by up to 7% in a cell twice as large (5 centres, in SiC, AlN, Si₃N₄ and HfO₂), by up to 3% with a higher cutoff and finer grids (9 centres), and by under 1% when relaxed further (10). In the first two of those tests, weaker couplings changed by up to 11% and 6%. All of those were at the Γ point. For five more centres in smaller cells of InGaZnO₄, In₂O₃ and ZnO, three of them at a mean-value point, the higher cutoff and finer grids changed none by over 4%. In narrower gaps the spin reaches further, and the errors are larger: for Se⁺ in Si, in PBEsol, 512 sites on a mesh changed the nearest Si's coupling by about 20%, and a weaker one by over a factor of two. Each PAW file was tested on a few small radicals or free ions, against all-electron X2C in PySCF in the same functional, with the coupling's operator by our own code. Each isotope below has VASP's error in a for the worst test with s-like spin, and for the worst with pure p or d spin, whose a comes from polarisation alone, where there was such a test. Those errors are percentages of the all-electron HSE06 value, and a positive one lies on the side away from zero. With p or d spin, much of r²SCAN's and PBEsol's difference from HSE06 in a is this error in the core's treatment, so b and the atoms' spins compare the functionals more fairly. The field gradients weren't tested in that way. Quadrupole couplings of B, Zn, Ga, Ge and In may be somewhat off. Searching 61 defects again, with three times the random moves, found a lower state at 7 of their 183 stable charges (4%).", "definitions": "Couplings are for H = S·A·I, with the state's whole spin S, and include the sign of the isotope's magnetic moment. The isotropic part a is the contact term. The axial part b is half of the dipolar principal value of largest size, so an axial tensor has a + 2b along its axis and a − b across it. At g = 2, 28.0 MHz splits a line by 1 mT. Vzz is the electric field gradient's principal value of largest size, and η is |Vxx − Vyy|/|Vzz|. In the methods other than HSE06, b and Vzz are from the principal values whose axes lie nearest to HSE06's. An atom's spin is the net spin, in electrons, of all the space that is nearer to it than to any other atom, so a vacancy's is shared among its neighbours. The parts by angular momentum are those within its PAW sphere, which misses much of a diffuse orbital and can take in some of a neighbour's. Places are in Å from the defect's middle. They and the axes are in the Cartesian frame of the primitive cell below. A small v is a vacancy.", "notes": ["Another state, with S = 0, was relaxed too, and in HSE06 lies 0.24 eV above this one.", "In PBEsol a level is partly filled, or a filled one lies above an empty one, so there the state isn't a gapped ground state at this spin.", "The quadrupole coupling of Al may be somewhat too small, through its PAW file."], "structure_in_HSE06": {"in_words": "One Al lies on a 6-fold site of Sn, with 6 O at 1.84 to 2.12 Å. One Al lies on a 6-fold site of Sn, with 6 O at 1.87 to 2.17 Å. Those two atoms are 3.97 Å apart.", "atoms_as_element_x_y_z_spin": ["Al 1.34 -1.20 -0.84 -0.01", "Al -1.34 1.20 0.84 -0.01", "O 2.59 0.14 -0.74 0.02", "O -2.66 2.53 0.85 0.00", "O 2.06 -2.19 -2.26 0.02", "O 0.29 -0.42 -2.23 0.03", "O 2.01 -2.16 0.71 0.03", "O -0.35 1.99 -0.63 0.02", "O -2.12 0.20 -0.63 0.03", "O -0.33 1.96 2.32 0.01", "O -2.10 0.19 2.31 0.01", "O -0.22 -2.63 -0.74 0.90", "O 0.21 -0.30 0.72 0.92"]}, "spin_on_all_atoms_by_element": {"HSE06": {"Al": -0.02, "O": 2.04, "Sn": -0.03}, "DD-PBE0": {"Al": -0.02, "O": 2.04, "Sn": -0.02}, "r²SCAN": {"Al": -0.02, "O": 2.06, "Sn": -0.03}, "PBEsol": {"Al": -0.02, "O": 2.05, "Sn": -0.04}}, "isotopes": {"²⁷Al": {"I": "5/2", "γ/2π_MHz/T": 11.103, "Q_barn": 0.1466, "natural_abundance_percent": 100.0, "tests_on_radicals": {"with s-like spin": {"all_electron_a_in_HSE06_MHz": 640, "VASP's_error_percent": {"HSE06": -1, "r²SCAN": -5, "PBEsol": 0}}, "with pure p spin": {"all_electron_a_in_HSE06_MHz": -118, "VASP's_error_percent": {"HSE06": 4, "r²SCAN": 11, "PBEsol": -4}}, "VASP's_error_in_b_in_HSE06_percent": 0}}, "¹⁷O": {"I": "5/2", "γ/2π_MHz/T": -5.774, "Q_barn": -0.0256, "natural_abundance_percent": 0.038, "tests_on_radicals": {"with s-like spin": {"all_electron_a_in_HSE06_MHz": -275, "VASP's_error_percent": {"HSE06": 3, "r²SCAN": 15, "PBEsol": 6}}, "with pure p spin": {"all_electron_a_in_HSE06_MHz": -58.8, "VASP's_error_percent": {"HSE06": 5, "r²SCAN": 69, "PBEsol": 19}}, "VASP's_error_in_b_in_HSE06_percent": 2}}, "¹¹⁹Sn": {"I": "1/2", "γ/2π_MHz/T": -15.966, "natural_abundance_percent": 8.59, "tests_on_radicals": {"with s-like spin": {"all_electron_a_in_HSE06_MHz": -4108, "VASP's_error_percent": {"HSE06": -2, "r²SCAN": -3, "PBEsol": 4}}, "with pure p spin": {"all_electron_a_in_HSE06_MHz": -1134, "VASP's_error_percent": {"HSE06": -9, "r²SCAN": -22, "PBEsol": 8}}, "VASP's_error_in_b_in_HSE06_percent": 0}}}, "about_the_shells": "No symmetry was imposed on the runs. The approximate point group has those of the crystal's operations that keep the nearby atoms within 0.07 Å (0.2 Å in a flexible network, if its bonds match), and the main spins and their couplings within 15%, in HSE06 or on a mesh if one was run. Spins and tensors are averaged over it, since the supercell and its k-point often have less symmetry than the defect. Where they split like nuclei by more than that, the group found is too low. A shell is the nuclei of one element that lie about as far from the defect's middle and whose principal values match within about 5% of the largest, by symmetry or by chance. Its values are their mean, and its place, neighbours and axis are those of one of them. Only the defect's own atoms, those with the most spin and the most strongly coupled are given, and none that lies nearly as close to the defect's image in the next cell. The values are for one frozen structure, whose spin can be gathered on fewer atoms than ESR finds. A real centre that hops or tunnels between like distortions shows their average, and one on another of the host's sites may differ.", "approximate_point_group": "C1", "shells": [{"nucleus": "²⁷Al", "count": 1, "role": "the defect's own", "place_Å": "1.34 -1.20 -0.84", "from_the_nearest_atom_with_the_most_spin_Å": 2.12, "neighbours": "6 O at 1.84 to 2.12 Å", "spin_on_each_atom": {"HSE06": -0.013, "DD-PBE0": -0.013, "r²SCAN": -0.015, "PBEsol": -0.011}, "spin_in_its_sphere_in_HSE06": {"s": -0.003, "p": -0.006, "d": -0.003}, "isotropic_a_MHz": {"HSE06": -12.7, "DD-PBE0": -12.6, "r²SCAN": -13.2, "PBEsol": -12.5}, "axial_b_MHz": {"HSE06": -0.43, "DD-PBE0": -0.43, "r²SCAN": -0.31, "PBEsol": -0.24}, "principal_values_in_HSE06_MHz": [-13.5, -12.4, -12.1], "axis_of_b_in_HSE06": "-0.54 0.60 -0.59", "quadrupole_coupling_eQVzz/h_MHz": {"HSE06": 4.26, "DD-PBE0": 4.25, "r²SCAN": 3.79, "PBEsol": 3.48}, "η_in_HSE06": 0.98}, {"nucleus": "²⁷Al", "count": 1, "role": "the defect's own", "place_Å": "-1.34 1.20 0.84", "from_the_nearest_atom_with_the_most_spin_Å": 2.17, "neighbours": "6 O at 1.87 to 2.17 Å", "spin_on_each_atom": {"HSE06": -0.007, "DD-PBE0": -0.007, "r²SCAN": -0.008, "PBEsol": -0.007}, "spin_in_its_sphere_in_HSE06": {"s": -0.001, "p": -0.003, "d": -0.001}, "isotropic_a_MHz": {"HSE06": -5.51, "DD-PBE0": -5.45, "r²SCAN": -6.03, "PBEsol": -7.14}, "axial_b_MHz": {"HSE06": 0.51, "DD-PBE0": 0.51, "r²SCAN": 0.41, "PBEsol": 0.29}, "principal_values_in_HSE06_MHz": [-6.08, -5.97, -4.49], "axis_of_b_in_HSE06": "-0.65 0.75 0.14", "quadrupole_coupling_eQVzz/h_MHz": {"HSE06": -3.84, "DD-PBE0": -3.83, "r²SCAN": -3.46, "PBEsol": -3.37}, "η_in_HSE06": 0.66}, {"nucleus": "¹⁷O", "count": 1, "role": "the one with the most spin in HSE06", "place_Å": "0.21 -0.30 0.71", "neighbours": "2 Al at 2.12 to 2.17 Å and 1 Sn at 2.21 Å", "spin_on_each_atom": {"HSE06": 0.92, "DD-PBE0": 0.918, "r²SCAN": 0.842, "PBEsol": 0.694}, "spin_in_its_sphere_in_HSE06": {"s": 0.013, "p": 0.727}, "isotropic_a_MHz": {"HSE06": -26.2, "DD-PBE0": -26.0, "r²SCAN": -50.7, "PBEsol": -13.4}, "core's_part_of_a_in_HSE06_MHz": 57.7, "axial_b_MHz": {"HSE06": -66.6, "DD-PBE0": -66.6, "r²SCAN": -61.8, "PBEsol": -49.9}, "principal_values_in_HSE06_MHz": [-159, 41.2, 39.7], "axis_of_b_in_HSE06": "0.69 0.72 0.04", "quadrupole_coupling_eQVzz/h_MHz": {"HSE06": -13.9, "DD-PBE0": -13.9, "r²SCAN": -12.3, "PBEsol": -8.61}, "η_in_HSE06": 0.1}, {"nucleus": "¹⁷O", "count": 1, "place_Å": "-0.22 -2.63 -0.74", "from_the_nearest_atom_with_the_most_spin_Å": 2.78, "neighbours": "1 Al at 2.11 Å and 2 Sn at 2.23 to 2.26 Å", "spin_on_each_atom": {"HSE06": 0.901, "DD-PBE0": 0.898, "r²SCAN": 0.749, "PBEsol": 0.523}, "spin_in_its_sphere_in_HSE06": {"s": 0.013, "p": 0.719}, "isotropic_a_MHz": {"HSE06": -27.3, "DD-PBE0": -27.0, "r²SCAN": -45.6, "PBEsol": -10.6}, "core's_part_of_a_in_HSE06_MHz": 57.2, "axial_b_MHz": {"HSE06": -64.7, "DD-PBE0": -64.7, "r²SCAN": -53.9, "PBEsol": -33.5}, "principal_values_in_HSE06_MHz": [-157, 39.0, 35.9], "axis_of_b_in_HSE06": "0.73 -0.68 0.09", "quadrupole_coupling_eQVzz/h_MHz": {"HSE06": -13.1, "DD-PBE0": -13.1, "r²SCAN": -9.71, "PBEsol": -3.68}, "η_in_HSE06": 0.07}, {"nucleus": "¹¹⁹Sn", "count": 1, "place_Å": "1.19 -1.34 2.41", "from_the_nearest_atom_with_the_most_spin_Å": 2.21, "neighbours": "6 O at 2.05 to 2.21 Å", "spin_on_each_atom": {"HSE06": -0.007, "DD-PBE0": -0.007, "r²SCAN": -0.008, "PBEsol": -0.007}, "spin_in_its_sphere_in_HSE06": {"s": -0.004, "p": -0.007, "d": -0.002, "f": 0.001}, "isotropic_a_MHz": {"HSE06": 77.4, "DD-PBE0": 77.4, "r²SCAN": 91.1, "PBEsol": 113}, "axial_b_MHz": {"HSE06": 3.88, "DD-PBE0": 3.82, "r²SCAN": 3.74, "PBEsol": 3.31}, "principal_values_in_HSE06_MHz": [85.2, 74.5, 72.6], "axis_of_b_in_HSE06": "0.53 -0.58 0.62"}, {"nucleus": "¹¹⁹Sn", "count": 1, "place_Å": "-1.28 -3.72 -2.42", "from_the_nearest_atom_with_the_most_spin_Å": 4.86, "neighbours": "6 O at 2.02 to 2.26 Å", "spin_on_each_atom": {"HSE06": -0.006, "DD-PBE0": -0.006, "r²SCAN": -0.006, "PBEsol": -0.004}, "spin_in_its_sphere_in_HSE06": {"s": -0.003, "p": -0.005, "d": -0.002, "f": 0.001}, "isotropic_a_MHz": {"HSE06": 50.7, "DD-PBE0": 50.9, "r²SCAN": 60.9, "PBEsol": 77.3}, "axial_b_MHz": {"HSE06": 2.57, "DD-PBE0": 2.52, "r²SCAN": 2.36, "PBEsol": 1.0}, "principal_values_in_HSE06_MHz": [55.8, 49.2, 46.9], "axis_of_b_in_HSE06": "0.49 0.57 0.66"}, {"nucleus": "¹¹⁹Sn", "count": 1, "place_Å": "-1.28 -3.72 0.89", "from_the_nearest_atom_with_the_most_spin_Å": 3.74, "neighbours": "6 O at 2.02 to 2.23 Å", "spin_on_each_atom": {"HSE06": -0.006, "DD-PBE0": -0.006, "r²SCAN": -0.007, "PBEsol": -0.006}, "spin_in_its_sphere_in_HSE06": {"s": -0.003, "p": -0.006, "d": -0.003, "f": 0.001}, "isotropic_a_MHz": {"HSE06": 49.6, "DD-PBE0": 49.8, "r²SCAN": 54.4, "PBEsol": 67.3}, "axial_b_MHz": {"HSE06": 2.89, "DD-PBE0": 2.84, "r²SCAN": 2.86, "PBEsol": 2.16}, "principal_values_in_HSE06_MHz": [55.4, 48.0, 45.4], "axis_of_b_in_HSE06": "-0.59 -0.46 0.67"}, {"nucleus": "¹¹⁹Sn", "count": 1, "place_Å": "-1.17 1.04 -2.26", "from_the_nearest_atom_with_the_most_spin_Å": 3.54, "neighbours": "6 O at 2.06 to 2.10 Å", "spin_on_each_atom": {"HSE06": -0.001, "DD-PBE0": -0.001, "r²SCAN": -0.001, "PBEsol": -0.002}, "spin_in_its_sphere_in_HSE06": {"s": -0.001, "p": -0.001}, "isotropic_a_MHz": {"HSE06": 14.9, "DD-PBE0": 14.8, "r²SCAN": 28.4, "PBEsol": 32.9}, "axial_b_MHz": {"HSE06": -0.41, "DD-PBE0": -0.41, "r²SCAN": -0.4, "PBEsol": -0.32}, "principal_values_in_HSE06_MHz": [15.6, 15.0, 14.0], "axis_of_b_in_HSE06": "0.24 -0.64 0.73"}], "agreement_between_methods": {"about": "Each is against HSE06. The overlap is 1 − Σ|s − s′|/Σ(|s| + |s′|) over all atoms, and is 1 where their spins are the same. The counts and the mean are over the shells above that have a principal value of 5 MHz or more in HSE06, and the mean is of the changes' sizes, in the principal value whose axis lies nearest to that of HSE06's largest. DD-PBE0 has nearly HSE06's share of exact exchange in this host, so their agreement is little test.", "DD-PBE0": {"overlap_of_the_atoms'_spins": 1.0, "shells_with_the_same_sign_of_a": "8 of 8", "same_strongest_shell": true, "mean_change_in_the_largest_principal_value_percent": 0}, "r²SCAN": {"overlap_of_the_atoms'_spins": 0.89, "shells_with_the_same_sign_of_a": "8 of 8", "same_strongest_shell": true, "mean_change_in_the_largest_principal_value_percent": 19}, "PBEsol": {"overlap_of_the_atoms'_spins": 0.71, "shells_with_the_same_sign_of_a": "8 of 8", "same_strongest_shell": false, "mean_change_in_the_largest_principal_value_percent": 42}}, "host_crystal": {"space_group": "P4_2/mnm", "primitive_cell_Å": ["0.0000 0.0000 3.2007", "4.7596 0.0000 0.0000", "0.0000 4.7596 0.0000"], "supercell_matrix": [[-2, 2, -1], [2, -1, -2], [-2, -2, 1]], "nearest_image_Å": 12.4}, "run_times": ["a rough start in PBEsol or PBEsol+U, an HSE06 relaxation, and the couplings in HSE06 and then in the three other methods, in VASP (120 atoms): 3,136 s on 16 vCPUs (AMD EPYC).", "a rough start in PBEsol or PBEsol+U and an HSE06 relaxation of the other state, in VASP (120 atoms): 4,060 s on 16 vCPUs (Intel Xeon)."]}